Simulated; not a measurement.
{"material": "amorphous GaTaO₄ on GaN", "family": "amorphous insulators on GaN and silicon carbide", "design": {"channel": "GaN", "host": "Ta", "guest": "Ga", "share": 0.5, "nitrogen": 0}, "what": "one periodic stack of amorphous GaTaO₄ and GaN(0001), with two interfaces", "formula": "Ga139Ta19H18N120O85", "method": "Quenched from the melt with the learned potential PET-MAD, and partly relaxed in r²SCAN with the channel's inner planes held. The barriers use this stack's line-up, HSE06 edges for the channel, and dielectric-dependent PBE0 edges for the vibrating glass. The channel is two mirrored halves, whose backs are capped with hydrogen and face each other across a gap.", "check_against_measurements": {"summary": "Barriers for holes were compared with 18 photoemission values from three groups, mostly of simple oxides on GaN. A change of insulator within one group's values was 0.63 eV off, against 1.03 eV for predicting no change, but among the metal oxides alone it was hardly better than predicting no change. Barriers for electrons failed the same check (1.6 eV off, no better than no change), and oxynitrides, the interface's own dipole and the other properties are unchecked.", "properties": {"barrier for holes": {"bar": "missed, with an error in a change of 0.63 eV, where 0.5 was allowed and predicting no change gives 1.03", "least_change_taken_as_resolved": "0.65 eV"}}, "failed": {"barrier for electrons": "an error in a change of 1.63 eV, against a bar of 0.50 and 1.60 for predicting no change"}}, "known_limit": "Against 12 measured cases on GaN and SiC, ten of this method's conduction edges were within about 0.8 eV, as often high as low. MgO's was about 3 eV too low, and that of an oxide of Al and Ti 1.5 eV too high. So a change in the barrier for electrons between insulators was no better than predicting none.", "caveats": ["By our own rule, a cell is partly crystallised if its cations' strongest Bragg peak is over half a perfect crystal's. Glassy ones have 0.15 to 0.4 of it, and some lie between.", "The hybrid's gaps of these glasses can miss those of real films by about 2 eV either way. Silica's is 9.9 eV against a measured 8.9 (Afanas'ev and Stesmans, 2000), and MgO's barriers on GaN are 2.3 eV for holes and 0.1 for electrons, against a measured 1.2 and 2.8 (Supardan and colleagues, 2019)."], "against_photoemission": "This very pair wasn't compared. In the check's Ga₂O₃ on GaN, the insulator's conduction edge over the channel's valence edge is 0.38 eV below one group's measured value, and the barrier for holes is within 0.1 eV of one group's measured value. In the check's Ta₂O₅ on GaN, the insulator's conduction edge over the channel's valence edge is 0.78 eV above one group's measured value, and the barrier for holes is 0.44 eV above one group's measured value. This design may miss by another amount.", "quench_ps": 13.8, "partly_crystallised": false, "strongest_bragg_peak_of_the_cations": 0.188, "barriers_ev": {"electrons": 1.607, "holes": 1.34}, "r2scan_gap_at_one_k_point_ev": 2.412, "largest_force_left_ev_angstrom": 0.121, "structure_from_learned_potential": {"lattice_angstrom": [[9.567, 5.524, 0.0], [-9.567, 5.524, 0.0], [0.0, 0.0, 46.361]], "sites_fractional": [["Ga", 0.9946, 0.4933, 0.6057], ["Ga", 0.1596, 0.8267, 0.6051], ["Ga", 0.9941, 0.9958, 0.6022], ["Ga", 0.1653, 0.335, 0.6032], ["Ga", 0.329, 0.6623, 0.6066], ["Ga", 0.3318, 0.165, 0.6015], ["Ga", 0.4995, 0.4988, 0.6036], ["Ga", 0.6597, 0.8374, 0.6074], ["Ga", 0.4965, 0.9974, 0.6054], ["Ga", 0.6783, 0.335, 0.6075], ["Ga", 0.8287, 0.6633, 0.6033], ["Ga", 0.8404, 0.1707, 0.6075], ["N", 0.1658, 0.6645, 0.5915], ["N", 0.3283, 0.9939, 0.5911], ["N", 0.1619, 0.1643, 0.5907], ["N", 0.3337, 0.5013, 0.5913], ["N", 0.4922, 0.8296, 0.5919], ["N", 0.5018, 0.333, 0.5908], ["N", 0.6649, 0.672, 0.5922], ["N", 0.8283, 0.9984, 0.5921], ["N", 0.6665, 0.1622, 0.5929], ["N", 0.8329, 0.504, 0.5899], ["N", 0.9955, 0.8303, 0.5908], ["N", 0.0004, 0.3317, 0.5899], ["Ga", 0.1667, 0.666, 0.5497], ["Ga", 0.3328, 0.9981, 0.549], ["Ga", 0.166, 0.1667, 0.5485], ["Ga", 0.3334, 0.5009, 0.549], ["Ga", 0.4986, 0.8325, 0.5497], ["Ga", 0.5015, 0.3339, 0.5491], ["Ga", 0.6667, 0.6683, 0.5495], ["Ga", 0.8316, 0.0002, 0.5496], ["Ga", 0.6671, 0.1666, 0.5502], ["Ga", 0.8332, 0.4999, 0.5488], ["Ga", 0.9998, 0.8323, 0.5486], ["Ga", 0.9994, 0.333, 0.5488], ["N", 0.0, 0.5, 0.5354], ["N", 0.1667, 0.8333, 0.5354], ["N", 0.0, 0.0, 0.5354], ["N", 0.1667, 0.3333, 0.5354], ["N", 0.3333, 0.6667, 0.5354], ["N", 0.3333, 0.1667, 0.5354], ["N", 0.5, 0.5, 0.5354], ["N", 0.6667, 0.8333, 0.5354], ["N", 0.5, 0.0, 0.5354], ["N", 0.6667, 0.3333, 0.5354], ["N", 0.8333, 0.6667, 0.5354], ["N", 0.8333, 0.1667, 0.5354], ["Ga", 0.0, 0.5, 0.4932], ["Ga", 0.1667, 0.8333, 0.4932], ["Ga", 0.0, 0.0, 0.4932], ["Ga", 0.1667, 0.3333, 0.4932], ["Ga", 0.3333, 0.6667, 0.4932], ["Ga", 0.3333, 0.1667, 0.4932], ["Ga", 0.5, 0.5, 0.4932], ["Ga", 0.6667, 0.8333, 0.4932], ["Ga", 0.5, 0.0, 0.4932], ["Ga", 0.6667, 0.3333, 0.4932], ["Ga", 0.8333, 0.6667, 0.4932], ["Ga", 0.8333, 0.1667, 0.4932], ["N", 0.1667, 0.6667, 0.4793], ["N", 0.3333, 1.0, 0.4793], ["N", 0.1667, 0.1667, 0.4793], ["N", 0.3333, 0.5, 0.4793], ["N", 0.5, 0.8333, 0.4793], ["N", 0.5, 0.3333, 0.4793], ["N", 0.6667, 0.6667, 0.4793], ["N", 0.8333, 1.0, 0.4793], ["N", 0.6667, 0.1667, 0.4793], ["N", 0.8333, 0.5, 0.4793], ["N", 0.0, 0.8333, 0.4793], ["N", 1.0, 0.3333, 0.4793], ["Ga", 0.1667, 0.6667, 0.4371], ["Ga", 0.3333, 1.0, 0.4371], ["Ga", 0.1667, 0.1667, 0.4371], ["Ga", 0.3333, 0.5, 0.4371], ["Ga", 0.5, 0.8333, 0.4371], ["Ga", 0.5, 0.3333, 0.4371], ["Ga", 0.6667, 0.6667, 0.4371], ["Ga", 0.8333, 1.0, 0.4371], ["Ga", 0.6667, 0.1667, 0.4371], ["Ga", 0.8333, 0.5, 0.4371], ["Ga", 0.0, 0.8333, 0.4371], ["Ga", 1.0, 0.3333, 0.4371], ["N", 0.0, 0.5, 0.4233], ["N", 0.1667, 0.8333, 0.4233], ["N", 0.0, 0.0, 0.4233], ["N", 0.1667, 0.3333, 0.4233], ["N", 0.3333, 0.6667, 0.4233], ["N", 0.3333, 0.1667, 0.4233], ["N", 0.5, 0.5, 0.4233], ["N", 0.6667, 0.8333, 0.4233], ["N", 0.5, 0.0, 0.4233], ["N", 0.6667, 0.3333, 0.4233], ["N", 0.8333, 0.6667, 0.4233], ["N", 0.8333, 0.1667, 0.4233], ["Ga", 0.0, 0.5, 0.3811], ["Ga", 0.1667, 0.8333, 0.3811], ["Ga", 0.0, 0.0, 0.3811], ["Ga", 0.1667, 0.3333, 0.3811], ["Ga", 0.3333, 0.6667, 0.3811], ["Ga", 0.3333, 0.1667, 0.3811], ["Ga", 0.5, 0.5, 0.3811], ["Ga", 0.6667, 0.8333, 0.3811], ["Ga", 0.5, 0.0, 0.3811], ["Ga", 0.6667, 0.3333, 0.3811], ["Ga", 0.8333, 0.6667, 0.3811], ["Ga", 0.8333, 0.1667, 0.3811], ["N", 0.1667, 0.6667, 0.3673], ["N", 0.3333, 1.0, 0.3673], ["N", 0.1667, 0.1667, 0.3673], ["N", 0.3333, 0.5, 0.3673], ["N", 0.5, 0.8333, 0.3673], ["N", 0.5, 0.3333, 0.3673], ["N", 0.6667, 0.6667, 0.3673], ["N", 0.8333, 1.0, 0.3673], ["N", 0.6667, 0.1667, 0.3673], ["N", 0.8333, 0.5, 0.3673], ["N", 0.0, 0.8333, 0.3673], ["N", 1.0, 0.3333, 0.3673], ["H", 0.3333, 1.0, 0.3453], ["H", 0.1667, 0.1667, 0.3453], ["H", 0.3333, 0.5, 0.3453], ["H", 0.5, 0.8333, 0.3453], ["H", 0.6667, 0.6667, 0.3453], ["H", 0.6667, 0.1667, 0.3453], ["H", 0.8333, 0.5, 0.3453], ["H", 0.0, 0.8333, 0.3453], ["H", 1.0, 0.3333, 0.3453], ["Ga", 0.9988, 0.5004, 0.0016], ["Ga", 0.1693, 0.8351, 0.0021], ["Ga", 0.993, 0.9919, 0.9977], ["Ga", 0.1673, 0.3355, 0.0006], ["Ga", 0.3316, 0.6677, 0.0019], ["Ga", 0.3331, 0.1694, 0.0007], ["Ga", 0.4972, 0.5015, 0.9993], ["Ga", 0.6641, 0.8384, 0.9989], ["Ga", 0.5028, 0.003, 0.998], ["Ga", 0.6699, 0.3358, 1.0], ["Ga", 0.8335, 0.6672, 0.0035], ["Ga", 0.8388, 0.168, 0.0005], ["N", 0.1647, 0.6667, 0.0147], ["N", 0.3366, 0.0044, 0.0138], ["N", 0.1617, 0.1629, 0.0119], ["N", 0.3329, 0.5006, 0.0149], ["N", 0.4964, 0.8364, 0.0139], ["N", 0.5026, 0.3369, 0.0133], ["N", 0.6641, 0.6693, 0.0129], ["N", 0.8349, 1.0, 0.0142], ["N", 0.6702, 0.1685, 0.0128], ["N", 0.8316, 0.4983, 0.0152], ["N", 0.0026, 0.8354, 0.0145], ["N", 0.0019, 0.3352, 0.0148], ["Ga", 0.1664, 0.6664, 0.0565], ["Ga", 0.3348, 0.0009, 0.0559], ["Ga", 0.1652, 0.1655, 0.0552], ["Ga", 0.3333, 0.4999, 0.0564], ["Ga", 0.5001, 0.8345, 0.0558], ["Ga", 0.5009, 0.3344, 0.0557], ["Ga", 0.6654, 0.6673, 0.0556], ["Ga", 0.8339, 0.9998, 0.0558], ["Ga", 0.6672, 0.1666, 0.0554], ["Ga", 0.833, 0.499, 0.0568], ["Ga", 0.001, 0.8349, 0.0564], ["Ga", 0.0002, 0.3332, 0.0563], ["N", 0.0, 0.5, 0.0698], ["N", 0.1667, 0.8333, 0.0698], ["N", 0.0, 0.0, 0.0698], ["N", 0.1667, 0.3333, 0.0698], ["N", 0.3333, 0.6667, 0.0698], ["N", 0.3333, 0.1667, 0.0698], ["N", 0.5, 0.5, 0.0698], ["N", 0.6667, 0.8333, 0.0698], ["N", 0.5, 0.0, 0.0698], ["N", 0.6667, 0.3333, 0.0698], ["N", 0.8333, 0.6667, 0.0698], ["N", 0.8333, 0.1667, 0.0698], ["Ga", 0.0, 0.5, 0.112], ["Ga", 0.1667, 0.8333, 0.112], ["Ga", 0.0, 0.0, 0.112], ["Ga", 0.1667, 0.3333, 0.112], ["Ga", 0.3333, 0.6667, 0.112], ["Ga", 0.3333, 0.1667, 0.112], ["Ga", 0.5, 0.5, 0.112], ["Ga", 0.6667, 0.8333, 0.112], ["Ga", 0.5, 0.0, 0.112], ["Ga", 0.6667, 0.3333, 0.112], ["Ga", 0.8333, 0.6667, 0.112], ["Ga", 0.8333, 0.1667, 0.112], ["N", 0.1667, 0.6667, 0.1258], ["N", 0.3333, 1.0, 0.1258], ["N", 0.1667, 0.1667, 0.1258], ["N", 0.3333, 0.5, 0.1258], ["N", 0.5, 0.8333, 0.1258], ["N", 0.5, 0.3333, 0.1258], ["N", 0.6667, 0.6667, 0.1258], ["N", 0.8333, 1.0, 0.1258], ["N", 0.6667, 0.1667, 0.1258], ["N", 0.8333, 0.5, 0.1258], ["N", 0.0, 0.8333, 0.1258], ["N", 1.0, 0.3333, 0.1258], ["Ga", 0.1667, 0.6667, 0.1681], ["Ga", 0.3333, 1.0, 0.1681], ["Ga", 0.1667, 0.1667, 0.1681], ["Ga", 0.3333, 0.5, 0.1681], ["Ga", 0.5, 0.8333, 0.1681], ["Ga", 0.5, 0.3333, 0.1681], ["Ga", 0.6667, 0.6667, 0.1681], ["Ga", 0.8333, 1.0, 0.1681], ["Ga", 0.6667, 0.1667, 0.1681], ["Ga", 0.8333, 0.5, 0.1681], ["Ga", 0.0, 0.8333, 0.1681], ["Ga", 1.0, 0.3333, 0.1681], ["N", 0.0, 0.5, 0.1819], ["N", 0.1667, 0.8333, 0.1819], ["N", 0.0, 0.0, 0.1819], ["N", 0.1667, 0.3333, 0.1819], ["N", 0.3333, 0.6667, 0.1819], ["N", 0.3333, 0.1667, 0.1819], ["N", 0.5, 0.5, 0.1819], ["N", 0.6667, 0.8333, 0.1819], ["N", 0.5, 0.0, 0.1819], ["N", 0.6667, 0.3333, 0.1819], ["N", 0.8333, 0.6667, 0.1819], ["N", 0.8333, 0.1667, 0.1819], ["Ga", 0.0, 0.5, 0.2241], ["Ga", 0.1667, 0.8333, 0.2241], ["Ga", 0.0, 0.0, 0.2241], ["Ga", 0.1667, 0.3333, 0.2241], ["Ga", 0.3333, 0.6667, 0.2241], ["Ga", 0.3333, 0.1667, 0.2241], ["Ga", 0.5, 0.5, 0.2241], ["Ga", 0.6667, 0.8333, 0.2241], ["Ga", 0.5, 0.0, 0.2241], ["Ga", 0.6667, 0.3333, 0.2241], ["Ga", 0.8333, 0.6667, 0.2241], ["Ga", 0.8333, 0.1667, 0.2241], ["N", 0.1667, 0.6667, 0.2379], ["N", 0.3333, 1.0, 0.2379], ["N", 0.1667, 0.1667, 0.2379], ["N", 0.3333, 0.5, 0.2379], ["N", 0.5, 0.8333, 0.2379], ["N", 0.5, 0.3333, 0.2379], ["N", 0.6667, 0.6667, 0.2379], ["N", 0.8333, 1.0, 0.2379], ["N", 0.6667, 0.1667, 0.2379], ["N", 0.8333, 0.5, 0.2379], ["N", 0.0, 0.8333, 0.2379], ["N", 1.0, 0.3333, 0.2379], ["H", 0.3333, 1.0, 0.2599], ["H", 0.1667, 0.1667, 0.2599], ["H", 0.3333, 0.5, 0.2599], ["H", 0.5, 0.8333, 0.2599], ["H", 0.6667, 0.6667, 0.2599], ["H", 0.6667, 0.1667, 0.2599], ["H", 0.8333, 0.5, 0.2599], ["H", 0.0, 0.8333, 0.2599], ["H", 1.0, 0.3333, 0.2599], ["O", 0.1038, 0.7755, 0.6437], ["O", 0.0263, 0.5438, 0.6909], ["O", 0.9089, 0.3709, 0.9128], ["O", 0.2938, 0.0346, 0.7335], ["O", 0.245, 0.8712, 0.8032], ["O", 0.2916, 0.395, 0.7922], ["Ga", 0.6447, 0.4943, 0.6619], ["O", 0.0886, 0.6108, 0.804], ["O", 0.0695, 0.8449, 0.9102], ["O", 0.8818, 0.1755, 0.9613], ["Ga", 0.3228, 0.0595, 0.816], ["O", 0.6791, 0.3659, 0.8449], ["Ta", 0.6547, 0.6771, 0.7186], ["O", 0.7203, 0.0431, 0.8314], ["O", 0.8801, 0.6452, 0.819], ["Ga", 0.011, 0.9709, 0.8272], ["Ga", 0.1639, 0.1582, 0.6556], ["O", 0.4804, 0.0042, 0.6461], ["Ga", 0.418, 0.7978, 0.8765], ["Ta", 0.6263, 0.7101, 0.8831], ["Ta", 0.238, 0.8689, 0.9243], ["O", 0.7815, 0.2697, 0.6898], ["O", 0.604, 0.902, 0.8842], ["O", 0.1406, 0.1203, 0.6937], ["O", 0.3657, 0.0456, 0.9121], ["O", 0.8353, 0.3638, 0.6333], ["O", 0.9225, 0.1886, 0.6448], ["O", 0.3468, 0.3966, 0.6959], ["O", 0.8996, 0.3311, 0.7413], ["Ga", 0.2142, 0.855, 0.7186], ["O", 0.7056, 0.4722, 0.7842], ["O", 0.9438, 0.9367, 0.9582], ["O", 0.1173, 0.7221, 0.7463], ["O", 0.1749, 0.0854, 0.8049], ["O", 0.5103, 0.5239, 0.644], ["O", 0.5774, 0.6187, 0.8077], ["Ta", 0.3366, 0.5322, 0.9391], ["O", 0.6172, 0.5457, 0.8739], ["Ga", 0.3496, 0.5324, 0.7644], ["Ga", 0.0569, 0.471, 0.7241], ["O", 0.2844, 0.7903, 0.8526], ["O", 0.543, 0.7352, 0.6957], ["O", 0.1902, 0.8413, 0.9625], ["Ga", 0.1598, 0.215, 0.7834], ["O", 0.8134, 0.8033, 0.691], ["Ta", 0.5104, 0.8633, 0.675], ["O", 0.4013, 0.3928, 0.8445], ["O", 0.458, 0.6311, 0.909], ["O", 0.7675, 0.7178, 0.7524], ["Ta", 0.0404, 0.4217, 0.8779], ["Ta", 0.1097, 0.7286, 0.8366], ["O", 0.5037, 0.0516, 0.9594], ["Ga", 0.1654, 0.6685, 0.6651], ["O", 0.0649, 0.3374, 0.6967], ["Ta", 0.7533, 0.6818, 0.7937], ["O", 0.4664, 0.1478, 0.789], ["O", 0.403, 0.1515, 0.8494], ["Ga", 0.815, 0.998, 0.9437], ["O", 0.6486, 0.5249, 0.7003], ["Ga", 0.5727, 0.3168, 0.7682], ["O", 0.9867, 0.0822, 0.8516], ["O", 0.592, 0.0068, 0.7012], ["Ga", 0.0316, 0.1741, 0.7151], ["Ta", 0.953, 0.8156, 0.6671], ["O", 0.9821, 0.1689, 0.7919], ["Ga", 0.4423, 0.0453, 0.7553], ["Ta", 0.5222, 0.3342, 0.8638], ["Ta", 0.8152, 0.0367, 0.8681], ["O", 0.0147, 0.5663, 0.863], ["Ta", 0.3618, 0.5251, 0.8286], ["O", 0.1735, 0.3615, 0.9608], ["O", 0.6714, 0.3403, 0.9576], ["O", 0.8484, 0.0692, 0.7194], ["O", 0.0691, 0.8347, 0.696], ["O", 0.1635, 0.2154, 0.7437], ["O", 0.9821, 0.4777, 0.9622], ["O", 0.306, 0.1338, 0.6411], ["O", 0.4607, 0.4983, 0.96], ["O", 0.6557, 0.8863, 0.9622], ["O", 0.0105, 0.982, 0.6436], ["Ga", 0.348, 0.4915, 0.6631], ["O", 0.2955, 0.7544, 0.908], ["O", 0.3476, 0.6594, 0.6501], ["O", 0.0834, 0.8767, 0.846], ["O", 0.1644, 0.4356, 0.9109], ["O", 0.8558, 0.6524, 0.9651], ["O", 0.8424, 0.3261, 0.8035], ["O", 0.9088, 0.2557, 0.8635], ["O", 0.4994, 0.5953, 0.7428], ["O", 0.6345, 0.8786, 0.6451], ["O", 0.466, 0.6764, 0.8548], ["O", 0.3067, 0.8048, 0.6896], ["Ta", 0.8094, 0.1479, 0.7988], ["O", 0.2056, 0.5507, 0.7489], ["Ga", 0.0118, 0.3411, 0.9427], ["O", 0.3953, 0.8659, 0.7566], ["Ta", 0.7477, 0.1658, 0.7263], ["O", 0.0901, 0.5059, 0.6412], ["O", 0.8458, 0.59, 0.9133], ["O", 0.1935, 0.4662, 0.849], ["O", 0.5413, 0.302, 0.9037], ["O", 0.7787, 0.8433, 0.8613], ["Ta", 0.2332, 0.7213, 0.7763], ["Ga", 0.8046, 0.4558, 0.8161], ["Ga", 0.4681, 0.1544, 0.6589], ["O", 0.446, 0.2078, 0.6935], ["O", 0.7434, 0.7708, 0.9179], ["O", 0.3573, 0.2007, 0.9607], ["O", 0.7016, 0.0705, 0.766], ["O", 0.437, 0.3296, 0.7491], ["O", 0.3248, 0.6602, 0.9619], ["Ga", 0.8392, 0.4591, 0.9374], ["O", 0.8635, 0.8686, 0.8032], ["O", 0.8144, 0.6443, 0.6455], ["Ta", 0.8948, 0.7596, 0.9316], ["O", 0.5998, 0.2061, 0.7409], ["Ta", 0.4905, 0.1923, 0.9393], ["Ta", 0.3304, 0.2405, 0.7169], ["Ta", 0.936, 0.3448, 0.6648], ["O", 0.8643, 0.064, 0.9073], ["O", 0.6008, 0.3282, 0.6449], ["O", 0.3513, 0.6473, 0.7956], ["O", 0.2106, 0.3333, 0.6424]]}, "structure_after_r2scan": {"lattice_angstrom": [[9.567, 5.524, 0.0], [-9.567, 5.524, 0.0], [0.0, 0.0, 46.361]], "sites_fractional": [["Ga", 0.9959, 0.4915, 0.6057], ["Ga", 0.1621, 0.8268, 0.605], ["Ga", 0.996, 0.9961, 0.6026], ["Ga", 0.1683, 0.3353, 0.6035], ["Ga", 0.3308, 0.6611, 0.6066], ["Ga", 0.3345, 0.1653, 0.6018], ["Ga", 0.5023, 0.4989, 0.6038], ["Ga", 0.6622, 0.8378, 0.6073], ["Ga", 0.4981, 0.9963, 0.6053], ["Ga", 0.6818, 0.3337, 0.6078], ["Ga", 0.8317, 0.664, 0.6036], ["Ga", 0.8436, 0.173, 0.6082], ["N", 0.1678, 0.6644, 0.5914], ["N", 0.3304, 0.9942, 0.5911], ["N", 0.1643, 0.1641, 0.5908], ["N", 0.3365, 0.5013, 0.5912], ["N", 0.4941, 0.8288, 0.5919], ["N", 0.5044, 0.333, 0.591], ["N", 0.6676, 0.6723, 0.5923], ["N", 0.8308, 0.9992, 0.5923], ["N", 0.6677, 0.1609, 0.5928], ["N", 0.8343, 0.5037, 0.5901], ["N", 0.9978, 0.8307, 0.5908], ["N", 0.0038, 0.3316, 0.5897], ["Ga", 0.1671, 0.666, 0.5497], ["Ga", 0.3331, 0.9983, 0.5491], ["Ga", 0.1662, 0.1668, 0.5486], ["Ga", 0.3337, 0.5009, 0.5491], ["Ga", 0.4988, 0.8325, 0.5497], ["Ga", 0.5018, 0.3339, 0.5493], ["Ga", 0.6672, 0.6684, 0.5496], ["Ga", 0.832, 0.0005, 0.5498], ["Ga", 0.6673, 0.1665, 0.5503], ["Ga", 0.8333, 0.4999, 0.5489], ["Ga", 0.9999, 0.8324, 0.5487], ["Ga", 0.9998, 0.3329, 0.5488], ["N", 0.0, 0.5, 0.5354], ["N", 0.1667, 0.8333, 0.5354], ["N", 0.0, 0.0, 0.5354], ["N", 0.1667, 0.3333, 0.5354], ["N", 0.3333, 0.6667, 0.5354], ["N", 0.3333, 0.1667, 0.5354], ["N", 0.5, 0.5, 0.5354], ["N", 0.6667, 0.8333, 0.5354], ["N", 0.5, 0.0, 0.5354], ["N", 0.6667, 0.3333, 0.5354], ["N", 0.8333, 0.6667, 0.5354], ["N", 0.8333, 0.1667, 0.5354], ["Ga", 0.0, 0.5, 0.4932], ["Ga", 0.1667, 0.8333, 0.4932], ["Ga", 0.0, 0.0, 0.4932], ["Ga", 0.1667, 0.3333, 0.4932], ["Ga", 0.3333, 0.6667, 0.4932], ["Ga", 0.3333, 0.1667, 0.4932], ["Ga", 0.5, 0.5, 0.4932], ["Ga", 0.6667, 0.8333, 0.4932], ["Ga", 0.5, 0.0, 0.4932], ["Ga", 0.6667, 0.3333, 0.4932], ["Ga", 0.8333, 0.6667, 0.4932], ["Ga", 0.8333, 0.1667, 0.4932], ["N", 0.1667, 0.6667, 0.4793], ["N", 0.3333, 1.0, 0.4793], ["N", 0.1667, 0.1667, 0.4793], ["N", 0.3333, 0.5, 0.4793], ["N", 0.5, 0.8333, 0.4793], ["N", 0.5, 0.3333, 0.4793], ["N", 0.6667, 0.6667, 0.4793], ["N", 0.8333, 1.0, 0.4793], ["N", 0.6667, 0.1667, 0.4793], ["N", 0.8333, 0.5, 0.4793], ["N", 0.0, 0.8333, 0.4793], ["N", 1.0, 0.3333, 0.4793], ["Ga", 0.1667, 0.6667, 0.4371], ["Ga", 0.3333, 1.0, 0.4371], ["Ga", 0.1667, 0.1667, 0.4371], ["Ga", 0.3333, 0.5, 0.4371], ["Ga", 0.5, 0.8333, 0.4371], ["Ga", 0.5, 0.3333, 0.4371], ["Ga", 0.6667, 0.6667, 0.4371], ["Ga", 0.8333, 1.0, 0.4371], ["Ga", 0.6667, 0.1667, 0.4371], ["Ga", 0.8333, 0.5, 0.4371], ["Ga", 0.0, 0.8333, 0.4371], ["Ga", 1.0, 0.3333, 0.4371], ["N", 0.0, 0.5, 0.4233], ["N", 0.1667, 0.8333, 0.4233], ["N", 0.0, 0.0, 0.4233], ["N", 0.1667, 0.3333, 0.4233], ["N", 0.3333, 0.6667, 0.4233], ["N", 0.3333, 0.1667, 0.4233], ["N", 0.5, 0.5, 0.4233], ["N", 0.6667, 0.8333, 0.4233], ["N", 0.5, 0.0, 0.4233], ["N", 0.6667, 0.3333, 0.4233], ["N", 0.8333, 0.6667, 0.4233], ["N", 0.8333, 0.1667, 0.4233], ["Ga", 0.0, 0.5, 0.3811], ["Ga", 0.1667, 0.8333, 0.3811], ["Ga", 0.0, 0.0, 0.3811], ["Ga", 0.1667, 0.3333, 0.3811], ["Ga", 0.3333, 0.6667, 0.3811], ["Ga", 0.3333, 0.1667, 0.3811], ["Ga", 0.5, 0.5, 0.3811], ["Ga", 0.6667, 0.8333, 0.3811], ["Ga", 0.5, 0.0, 0.3811], ["Ga", 0.6667, 0.3333, 0.3811], ["Ga", 0.8333, 0.6667, 0.3811], ["Ga", 0.8333, 0.1667, 0.3811], ["N", 0.1667, 0.6667, 0.3673], ["N", 0.3333, 1.0, 0.3673], ["N", 0.1667, 0.1667, 0.3673], ["N", 0.3333, 0.5, 0.3673], ["N", 0.5, 0.8333, 0.3673], ["N", 0.5, 0.3333, 0.3673], ["N", 0.6667, 0.6667, 0.3673], ["N", 0.8333, 1.0, 0.3673], ["N", 0.6667, 0.1667, 0.3673], ["N", 0.8333, 0.5, 0.3673], ["N", 0.0, 0.8333, 0.3673], ["N", 1.0, 0.3333, 0.3673], ["H", 0.3333, 1.0, 0.3453], ["H", 0.1667, 0.1667, 0.3453], ["H", 0.3333, 0.5, 0.3453], ["H", 0.5, 0.8333, 0.3453], ["H", 0.6667, 0.6667, 0.3453], ["H", 0.6667, 0.1667, 0.3453], ["H", 0.8333, 0.5, 0.3453], ["H", 0.0, 0.8333, 0.3453], ["H", 1.0, 0.3333, 0.3453], ["Ga", 0.9988, 0.5001, 0.001], ["Ga", 0.1691, 0.8348, 0.0015], ["Ga", 0.9924, 0.9914, 0.998], ["Ga", 0.1674, 0.3352, 0.0007], ["Ga", 0.3318, 0.6675, 0.0019], ["Ga", 0.3346, 0.1693, 0.0003], ["Ga", 0.4978, 0.5019, 0.9988], ["Ga", 0.6641, 0.8381, 0.9993], ["Ga", 0.5044, 0.0031, 0.9988], ["Ga", 0.6711, 0.3366, 0.9996], ["Ga", 0.834, 0.6671, 0.0034], ["Ga", 0.8392, 0.1684, 0.0005], ["N", 0.1646, 0.6666, 0.0144], ["N", 0.3369, 0.0038, 0.0136], ["N", 0.1629, 0.1628, 0.0118], ["N", 0.3338, 0.5007, 0.0148], ["N", 0.4965, 0.8356, 0.0142], ["N", 0.5034, 0.3376, 0.013], ["N", 0.6644, 0.6689, 0.0129], ["N", 0.835, 0.0005, 0.0144], ["N", 0.6714, 0.1697, 0.0131], ["N", 0.8326, 0.4985, 0.0151], ["N", 0.003, 0.8353, 0.0145], ["N", 0.0024, 0.3354, 0.0148], ["Ga", 0.1662, 0.6664, 0.0563], ["Ga", 0.3346, 0.0008, 0.0558], ["Ga", 0.1653, 0.1654, 0.0551], ["Ga", 0.3336, 0.5, 0.0563], ["Ga", 0.4999, 0.8343, 0.056], ["Ga", 0.5011, 0.3346, 0.0555], ["Ga", 0.6652, 0.6671, 0.0555], ["Ga", 0.8339, 0.0001, 0.0559], ["Ga", 0.6674, 0.167, 0.0555], ["Ga", 0.833, 0.4989, 0.0566], ["Ga", 0.0009, 0.8347, 0.0563], ["Ga", 0.0002, 0.3334, 0.0563], ["N", 0.0, 0.5, 0.0698], ["N", 0.1667, 0.8333, 0.0698], ["N", 0.0, 0.0, 0.0698], ["N", 0.1667, 0.3333, 0.0698], ["N", 0.3333, 0.6667, 0.0698], ["N", 0.3333, 0.1667, 0.0698], ["N", 0.5, 0.5, 0.0698], ["N", 0.6667, 0.8333, 0.0698], ["N", 0.5, 0.0, 0.0698], ["N", 0.6667, 0.3333, 0.0698], ["N", 0.8333, 0.6667, 0.0698], ["N", 0.8333, 0.1667, 0.0698], ["Ga", 0.0, 0.5, 0.112], ["Ga", 0.1667, 0.8333, 0.112], ["Ga", 0.0, 0.0, 0.112], ["Ga", 0.1667, 0.3333, 0.112], ["Ga", 0.3333, 0.6667, 0.112], ["Ga", 0.3333, 0.1667, 0.112], ["Ga", 0.5, 0.5, 0.112], ["Ga", 0.6667, 0.8333, 0.112], ["Ga", 0.5, 0.0, 0.112], ["Ga", 0.6667, 0.3333, 0.112], ["Ga", 0.8333, 0.6667, 0.112], ["Ga", 0.8333, 0.1667, 0.112], ["N", 0.1667, 0.6667, 0.1258], ["N", 0.3333, 1.0, 0.1258], ["N", 0.1667, 0.1667, 0.1258], ["N", 0.3333, 0.5, 0.1258], ["N", 0.5, 0.8333, 0.1258], ["N", 0.5, 0.3333, 0.1258], ["N", 0.6667, 0.6667, 0.1258], ["N", 0.8333, 1.0, 0.1258], ["N", 0.6667, 0.1667, 0.1258], ["N", 0.8333, 0.5, 0.1258], ["N", 0.0, 0.8333, 0.1258], ["N", 1.0, 0.3333, 0.1258], ["Ga", 0.1667, 0.6667, 0.1681], ["Ga", 0.3333, 1.0, 0.1681], ["Ga", 0.1667, 0.1667, 0.1681], ["Ga", 0.3333, 0.5, 0.1681], ["Ga", 0.5, 0.8333, 0.1681], ["Ga", 0.5, 0.3333, 0.1681], ["Ga", 0.6667, 0.6667, 0.1681], ["Ga", 0.8333, 1.0, 0.1681], ["Ga", 0.6667, 0.1667, 0.1681], ["Ga", 0.8333, 0.5, 0.1681], ["Ga", 0.0, 0.8333, 0.1681], ["Ga", 1.0, 0.3333, 0.1681], ["N", 0.0, 0.5, 0.1819], ["N", 0.1667, 0.8333, 0.1819], ["N", 0.0, 0.0, 0.1819], ["N", 0.1667, 0.3333, 0.1819], ["N", 0.3333, 0.6667, 0.1819], ["N", 0.3333, 0.1667, 0.1819], ["N", 0.5, 0.5, 0.1819], ["N", 0.6667, 0.8333, 0.1819], ["N", 0.5, 0.0, 0.1819], ["N", 0.6667, 0.3333, 0.1819], ["N", 0.8333, 0.6667, 0.1819], ["N", 0.8333, 0.1667, 0.1819], ["Ga", 0.0, 0.5, 0.2241], ["Ga", 0.1667, 0.8333, 0.2241], ["Ga", 0.0, 0.0, 0.2241], ["Ga", 0.1667, 0.3333, 0.2241], ["Ga", 0.3333, 0.6667, 0.2241], ["Ga", 0.3333, 0.1667, 0.2241], ["Ga", 0.5, 0.5, 0.2241], ["Ga", 0.6667, 0.8333, 0.2241], ["Ga", 0.5, 0.0, 0.2241], ["Ga", 0.6667, 0.3333, 0.2241], ["Ga", 0.8333, 0.6667, 0.2241], ["Ga", 0.8333, 0.1667, 0.2241], ["N", 0.1667, 0.6667, 0.2379], ["N", 0.3333, 1.0, 0.2379], ["N", 0.1667, 0.1667, 0.2379], ["N", 0.3333, 0.5, 0.2379], ["N", 0.5, 0.8333, 0.2379], ["N", 0.5, 0.3333, 0.2379], ["N", 0.6667, 0.6667, 0.2379], ["N", 0.8333, 1.0, 0.2379], ["N", 0.6667, 0.1667, 0.2379], ["N", 0.8333, 0.5, 0.2379], ["N", 0.0, 0.8333, 0.2379], ["N", 1.0, 0.3333, 0.2379], ["H", 0.3333, 1.0, 0.2599], ["H", 0.1667, 0.1667, 0.2599], ["H", 0.3333, 0.5, 0.2599], ["H", 0.5, 0.8333, 0.2599], ["H", 0.6667, 0.6667, 0.2599], ["H", 0.6667, 0.1667, 0.2599], ["H", 0.8333, 0.5, 0.2599], ["H", 0.0, 0.8333, 0.2599], ["H", 1.0, 0.3333, 0.2599], ["O", 0.1117, 0.7783, 0.6438], ["O", 0.0291, 0.5426, 0.6896], ["O", 0.9073, 0.3645, 0.9118], ["O", 0.2929, 0.023, 0.7342], ["O", 0.251, 0.8528, 0.8028], ["O", 0.2909, 0.376, 0.7926], ["Ga", 0.6517, 0.4958, 0.6618], ["O", 0.0937, 0.5959, 0.8017], ["O", 0.061, 0.8594, 0.9102], ["O", 0.8801, 0.1732, 0.9612], ["Ga", 0.3243, 0.0415, 0.8157], ["O", 0.6834, 0.3623, 0.8438], ["Ta", 0.6628, 0.6762, 0.7184], ["O", 0.7206, 0.0245, 0.8307], ["O", 0.8905, 0.6362, 0.8177], ["Ga", 0.0132, 0.9542, 0.8279], ["Ga", 0.1674, 0.1588, 0.6556], ["O", 0.4832, 0.0014, 0.646], ["Ga", 0.4074, 0.7666, 0.8794], ["Ta", 0.6202, 0.6935, 0.8833], ["Ta", 0.2234, 0.864, 0.9232], ["O", 0.7857, 0.2687, 0.6889], ["O", 0.5985, 0.885, 0.8829], ["O", 0.1441, 0.1173, 0.6937], ["O", 0.3639, 0.0379, 0.9131], ["O", 0.8398, 0.3561, 0.6325], ["O", 0.931, 0.187, 0.6449], ["O", 0.3529, 0.3901, 0.6958], ["O", 0.9014, 0.3402, 0.7408], ["Ga", 0.2188, 0.8436, 0.7193], ["O", 0.7128, 0.4607, 0.7836], ["O", 0.9381, 0.9339, 0.9588], ["O", 0.1194, 0.6864, 0.7432], ["O", 0.1756, 0.0676, 0.8053], ["O", 0.5163, 0.5238, 0.6442], ["O", 0.5791, 0.5978, 0.8072], ["Ta", 0.3314, 0.5296, 0.9392], ["O", 0.6043, 0.5235, 0.8771], ["Ga", 0.3551, 0.5065, 0.7634], ["Ga", 0.0589, 0.4924, 0.7258], ["O", 0.28, 0.7563, 0.8526], ["O", 0.5484, 0.7327, 0.6958], ["O", 0.1833, 0.8391, 0.9619], ["Ga", 0.16, 0.1955, 0.7831], ["O", 0.8214, 0.8032, 0.6912], ["Ta", 0.5159, 0.8621, 0.6752], ["O", 0.4021, 0.3727, 0.8444], ["O", 0.4428, 0.6358, 0.9075], ["O", 0.7762, 0.7127, 0.7524], ["Ta", 0.0373, 0.4053, 0.8765], ["Ta", 0.1133, 0.7129, 0.8348], ["O", 0.5128, 0.0517, 0.9602], ["Ga", 0.1713, 0.6675, 0.6644], ["O", 0.0693, 0.3384, 0.6965], ["Ta", 0.7563, 0.6679, 0.793], ["O", 0.4662, 0.1365, 0.7887], ["O", 0.409, 0.1339, 0.8491], ["Ga", 0.81, 0.9948, 0.944], ["O", 0.6569, 0.5239, 0.7003], ["Ga", 0.572, 0.3075, 0.7683], ["O", 0.983, 0.0608, 0.8527], ["O", 0.5983, 0.0055, 0.7012], ["Ga", 0.0391, 0.1782, 0.715], ["Ta", 0.9625, 0.8158, 0.6676], ["O", 0.9827, 0.1495, 0.7918], ["Ga", 0.4468, 0.0371, 0.7547], ["Ta", 0.5258, 0.3171, 0.8634], ["Ta", 0.8093, 0.0178, 0.8678], ["O", 0.0062, 0.5413, 0.8594], ["Ta", 0.3628, 0.5041, 0.8284], ["O", 0.1726, 0.3612, 0.9611], ["O", 0.6741, 0.3402, 0.9577], ["O", 0.8561, 0.0745, 0.7208], ["O", 0.0728, 0.8269, 0.6971], ["O", 0.1678, 0.2089, 0.7437], ["O", 0.9798, 0.4729, 0.9617], ["O", 0.312, 0.1367, 0.6415], ["O", 0.4604, 0.5013, 0.9593], ["O", 0.6515, 0.8824, 0.9626], ["O", 0.0167, 0.9812, 0.6438], ["Ga", 0.3545, 0.4904, 0.6635], ["O", 0.2719, 0.7412, 0.9077], ["O", 0.3537, 0.6583, 0.6499], ["O", 0.0942, 0.8644, 0.8458], ["O", 0.1607, 0.425, 0.9106], ["O", 0.8514, 0.6496, 0.9651], ["O", 0.8504, 0.3126, 0.8051], ["O", 0.9046, 0.2365, 0.8635], ["O", 0.509, 0.5911, 0.7428], ["O", 0.6392, 0.877, 0.6452], ["O", 0.4671, 0.6565, 0.8538], ["O", 0.3124, 0.8006, 0.6895], ["Ta", 0.8124, 0.1341, 0.7987], ["O", 0.2139, 0.5312, 0.7489], ["Ga", 0.0105, 0.3372, 0.9419], ["O", 0.3916, 0.8546, 0.7546], ["Ta", 0.7557, 0.1715, 0.7259], ["O", 0.0943, 0.5055, 0.6407], ["O", 0.8589, 0.5951, 0.9132], ["O", 0.194, 0.4454, 0.8492], ["O", 0.5558, 0.2867, 0.9029], ["O", 0.7765, 0.8235, 0.8629], ["Ta", 0.2448, 0.6999, 0.7755], ["Ga", 0.8148, 0.4466, 0.8154], ["Ga", 0.4729, 0.1529, 0.6589], ["O", 0.4481, 0.1957, 0.6943], ["O", 0.7257, 0.7519, 0.9197], ["O", 0.3633, 0.1994, 0.9604], ["O", 0.7039, 0.0689, 0.7658], ["O", 0.436, 0.323, 0.7497], ["O", 0.3201, 0.6572, 0.962], ["Ga", 0.8392, 0.4551, 0.9361], ["O", 0.8628, 0.8521, 0.8047], ["O", 0.8223, 0.6451, 0.6459], ["Ta", 0.888, 0.7583, 0.9319], ["O", 0.6008, 0.2004, 0.7406], ["Ta", 0.495, 0.1854, 0.9393], ["Ta", 0.3329, 0.2327, 0.7167], ["Ta", 0.9451, 0.3443, 0.6651], ["O", 0.8571, 0.0502, 0.9073], ["O", 0.606, 0.3277, 0.6454], ["O", 0.358, 0.6311, 0.7946], ["O", 0.2178, 0.3346, 0.6425]]}, "definitions": "The barrier for holes is the channel's valence edge less the insulator's, and that for electrons is the insulator's conduction edge less the channel's. By our own rule, the glass's valence edge passes over one filled level for every 20 anions, which in oxides usually puts it 0.2 to 0.7 eV under the highest, and with nitrogen can put it further. Its conduction edge passes over up to as many empty levels that are spread over fewer than ten atoms.", "run_times": ["r²SCAN and HSE06 on the channel's crystal (4 atoms): 11 s on 16 vCPUs (Intel Xeon).", "melt, quench and vibrations of the glass with PET-MAD, 6 runs (108 atoms): 844 to 2,031 s each on 4 vCPUs (AMD EPYC, Intel Xeon).", "r²SCAN relaxation of the glass in the DFT code, 6 runs (108 atoms): 240 to 804 s each on 16 vCPUs (Intel Xeon).", "levels of the glass in the DFT code, once with HSE06 and twice with dielectric-dependent PBE0, 6 runs (108 atoms): 446 to 953 s each on 16 vCPUs (Intel Xeon).", "melt and quench of the insulator on the channel with PET-MAD, 10 runs (291 atoms): 740 to 1,385 s each on 16 vCPUs (AMD EPYC, Intel Xeon).", "r²SCAN relaxation of the stack in the DFT code, 10 runs (381 atoms): 376 to 1,028 s each on 16 vCPUs (AMD EPYC, Intel Xeon)."]}